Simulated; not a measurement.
{"material": "amorphous Si₂Ta₂O₉ on Si₃Ge", "family": "amorphous insulators on silicon, germanium and other cubic channels", "design": {"channel": "Si3Ge", "host": "Ta", "guest": "Si", "share": 0.5, "nitrogen": 0}, "what": "one periodic stack of amorphous Si₂Ta₂O₉ and Si₃Ge(001), with two interfaces", "formula": "Ta18Ge24O97Si82", "method": "A stack is periodic, with two abrupt interfaces on Si₃Ge(001), and has no native oxide, interlayer, hydrogen or fixed charge. The insulator has just enough extra anions to take the electrons of the faces' cut bonds. The channel is an unstrained, ordered cell of eight atoms, and not a random alloy. The insulator was melted and quenched between the faces by the learned potential PET-MAD, with every mass set to 25 u, under restraints that keep the channel whole, its back bonds free of anions, the anions apart and the film unpolarised. Then r²SCAN relaxed it for up to about eight steps at one k-point, with the channel's inner planes held, and lined up the two sides by the potentials at their atoms. The insulator's edges are medians over 6 cells of the glass alone, which PET-MAD quenched and r²SCAN relaxed. They are from PBE0 with 1/ε∞ of exact exchange, in one snapshot of PET-MAD's zero-point and 300 K vibrations. The channel's edges are HSE06's at r²SCAN's lattice, with the valence edge raised as spin–orbit coupling raises r²SCAN's. The code is our DFT code, but for the channel's lattice and spin–orbit shift and the glass's ε∞, which are VASP's.", "check_against_measurements": {"summary": "This method failed its check, against internal photoemission from one group on 12 channels and photoemission from seven groups on silicon. Between channels, a change in the insulator's conduction edge over the channel's valence edge was 0.68 eV off (root mean square), where 0.5 was allowed and predicting no change gives 0.70. A change of insulator was 0.69 eV off for electrons, against 0.64, and 0.87 for holes, against 0.92. Without silica, both were about twice as far off as predicting no change. Against internal photoemission, the conduction edges of insulators other than silica lay 0.5 eV too low on silicon, on average, and 0.5 eV too high on germanium. Barriers for holes were 0.7 eV too high on average, and Al₂O₃'s and HfO₂'s on silicon 0.9 to 2.3 eV too high. Nine of the alloy channels weren't compared, SiGe among them. The channel's gap, which the barrier for electrons subtracts, is unchecked, as are the density, the permittivity and the bonds.", "properties": {}}, "caveats": ["The potential feels no long-range field, and it sets where the ions near the interface end up, and so the interface's dipole. Melting eight pairs again in r²SCAN moved their mean barriers by up to 0.7 eV, and the standard errors leave that out.", "A stack has a gap if r²SCAN gives it over 0.3 eV at its one k-point. The others are averaged in, and the mean is unsound if they are the majority.", "By our own rule, a cell is partly crystallised if its cations' strongest Bragg peak is over half a perfect crystal's. Glassy ones have 0.15 to 0.4 of it, and some lie between.", "The hybrid's gaps of these glasses can miss those of real films by about 2 eV either way. Silica's is 9.9 eV against a measured 8.9 (Afanas'ev and Stesmans, 2000)."], "against_photoemission": "This very pair wasn't compared. In the check's Si₀.₆Hf₀.₄O₂ on Si, the insulator's conduction edge over the channel's valence edge is 0.28 eV above one group's measured value, and the barrier for holes is 1.22 eV above one group's measured value. In the check's SiO₂ on Si, the insulator's conduction edge over the channel's valence edge is 0.11 eV below the median of 3 series of measurements (whose values span 0.2 eV), and the barrier for holes is 1.13 eV above the median of 5 series of measurements (whose values span 0.5 eV). In the check's Ta₂O₅ on Si, the barrier for holes is 0.53 eV above one group's measured value. This design may miss by another amount.", "this_stack": {"electron_barrier_ev": 2.162, "hole_barrier_ev": 3.681, "r2scan_gap_at_one_k_point_ev": 1.26}, "mean_of_all_stacks": {"electron_barrier_ev": 1.018, "hole_barrier_ev": 4.824, "percent_with_a_gap": 60.0}, "partly_crystallised": false, "strongest_bragg_peak_of_the_cations": 0.232, "mean_atom_of_the_channel_faces": {"bonds_to_insulator_anions": 2.0, "bonds_to_insulator_cations": 0.0, "bonds_along_the_face": 0.0, "share_with_under_four_bonds": 0.0}, "largest_force_left_ev_angstrom": 0.112, "quench_ps": 13.8, "structure_from_learned_potential": {"lattice_angstrom": [[10.99, 0.0, 0.0], [0.0, 10.99, 0.0], [0.0, 0.0, 31.854]], "sites_fractional": [["Si", 0.9831, 0.968, 0.4335], ["Si", 0.2918, 0.2687, 0.4297], ["Si", 0.0195, 0.5095, 0.4239], ["Si", 0.2332, 0.7198, 0.4337], ["Si", 0.5171, 0.0199, 0.4265], ["Si", 0.7186, 0.228, 0.4352], ["Si", 0.4806, 0.4874, 0.426], ["Si", 0.7712, 0.7657, 0.4276], ["Ge", 0.1288, 0.3585, 0.3888], ["Si", 0.383, 0.1287, 0.3841], ["Ge", 0.1291, 0.8695, 0.3907], ["Si", 0.3741, 0.6285, 0.3866], ["Ge", 0.6254, 0.3706, 0.3886], ["Si", 0.8774, 0.1263, 0.3954], ["Ge", 0.6229, 0.8697, 0.3879], ["Si", 0.8768, 0.6239, 0.3862], ["Si", 0.9955, 0.2422, 0.3468], ["Ge", 0.2496, 0.9997, 0.3455], ["Si", 0.002, 0.7504, 0.3446], ["Ge", 0.249, 0.4982, 0.3445], ["Si", 0.5032, 0.2526, 0.3426], ["Ge", 0.7533, 0.0038, 0.3466], ["Si", 0.4981, 0.7494, 0.3444], ["Ge", 0.7498, 0.4988, 0.3448], ["Si", 0.1236, 0.1264, 0.3019], ["Si", 0.3764, 0.3736, 0.3019], ["Si", 0.1236, 0.6264, 0.3019], ["Si", 0.3764, 0.8736, 0.3019], ["Si", 0.6236, 0.1264, 0.3019], ["Si", 0.8764, 0.3736, 0.3019], ["Si", 0.6236, 0.6264, 0.3019], ["Si", 0.8764, 0.8736, 0.3019], ["Si", 0.9986, 0.0014, 0.2597], ["Si", 0.2514, 0.2486, 0.2597], ["Si", 0.9986, 0.5014, 0.2597], ["Si", 0.2514, 0.7486, 0.2597], ["Si", 0.4986, 0.0014, 0.2597], ["Si", 0.7514, 0.2486, 0.2597], ["Si", 0.4986, 0.5014, 0.2597], ["Si", 0.7514, 0.7486, 0.2597], ["Ge", 0.1236, 0.3736, 0.2166], ["Si", 0.3764, 0.1264, 0.2166], ["Ge", 0.1236, 0.8736, 0.2166], ["Si", 0.3764, 0.6264, 0.2166], ["Ge", 0.6236, 0.3736, 0.2166], ["Si", 0.8764, 0.1264, 0.2166], ["Ge", 0.6236, 0.8736, 0.2166], ["Si", 0.8764, 0.6264, 0.2166], ["Si", 0.9986, 0.2486, 0.1725], ["Ge", 0.2514, 0.0014, 0.1725], ["Si", 0.9986, 0.7486, 0.1725], ["Ge", 0.2514, 0.5014, 0.1725], ["Si", 0.4986, 0.2486, 0.1725], ["Ge", 0.7514, 0.0014, 0.1725], ["Si", 0.4986, 0.7486, 0.1725], ["Ge", 0.7514, 0.5014, 0.1725], ["Si", 0.1236, 0.1264, 0.1294], ["Si", 0.3764, 0.3736, 0.1294], ["Si", 0.1236, 0.6264, 0.1294], ["Si", 0.3764, 0.8736, 0.1294], ["Si", 0.6236, 0.1264, 0.1294], ["Si", 0.8764, 0.3736, 0.1294], ["Si", 0.6236, 0.6264, 0.1294], ["Si", 0.8764, 0.8736, 0.1294], ["Si", 0.9967, 0.0021, 0.0842], ["Si", 0.2466, 0.253, 0.088], ["Si", 0.991, 0.5101, 0.09], ["Si", 0.2487, 0.7504, 0.0848], ["Si", 0.4969, 0.0056, 0.0891], ["Si", 0.7481, 0.2512, 0.085], ["Si", 0.4961, 0.5064, 0.0855], ["Si", 0.7506, 0.7506, 0.086], ["Ge", 0.1014, 0.3716, 0.0506], ["Si", 0.386, 0.1433, 0.047], ["Ge", 0.1207, 0.8747, 0.0391], ["Si", 0.3727, 0.6259, 0.0399], ["Ge", 0.6207, 0.3838, 0.0417], ["Si", 0.8728, 0.127, 0.04], ["Ge", 0.6095, 0.8692, 0.0467], ["Si", 0.8885, 0.6387, 0.0428], ["Si", 0.9657, 0.2846, 0.9997], ["Ge", 0.2696, 0.0107, 0.0052], ["Si", 0.0378, 0.7175, 0.9927], ["Ge", 0.2252, 0.4911, 0.0054], ["Si", 0.5218, 0.2399, 0.9973], ["Ge", 0.7208, 0.0074, 0.0016], ["Si", 0.4631, 0.7842, 0.9983], ["Ge", 0.7699, 0.5017, 0.0019], ["O", 0.3653, 0.8906, 0.9858], ["Si", 0.5204, 0.2614, 0.5674], ["O", 0.7092, 0.9453, 0.9513], ["O", 0.5402, 0.5615, 0.4648], ["O", 0.4751, 0.5928, 0.5418], ["O", 0.4953, 0.0506, 0.9234], ["O", 0.4902, 0.2455, 0.7774], ["Si", 0.1085, 0.7488, 0.6658], ["Ta", 0.1642, 0.9995, 0.6025], ["O", 0.9314, 0.8108, 0.8659], ["Si", 0.5434, 0.1857, 0.9097], ["Si", 0.1971, 0.246, 0.9497], ["O", 0.1543, 0.7647, 0.7139], ["O", 0.6597, 0.301, 0.56], ["O", 0.2619, 0.5002, 0.5126], ["Ta", 0.0661, 0.4537, 0.7454], ["Ta", 0.5682, 0.8961, 0.9156], ["O", 0.0385, 0.9723, 0.4818], ["O", 0.7182, 0.5937, 0.96], ["O", 0.5243, 0.4286, 0.8272], ["Ta", 0.1715, 0.6242, 0.8264], ["O", 0.6311, 0.6326, 0.645], ["Si", 0.402, 0.822, 0.8325], ["O", 0.0, 0.4806, 0.474], ["O", 0.277, 0.0302, 0.552], ["O", 0.6178, 0.1191, 0.444], ["Si", 0.0771, 0.8279, 0.7523], ["O", 0.4817, 0.2226, 0.614], ["O", 0.1141, 0.6819, 0.8806], ["O", 0.3248, 0.6946, 0.8262], ["O", 0.4924, 0.2734, 0.9483], ["O", 0.8218, 0.1758, 0.811], ["O", 0.8916, 0.3422, 0.5428], ["O", 0.8754, 0.8922, 0.5347], ["O", 0.13, 0.6087, 0.4317], ["O", 0.0246, 0.0919, 0.5986], ["Si", 0.7387, 0.6304, 0.9115], ["O", 0.3114, 0.3324, 0.6584], ["Ta", 0.2418, 0.4928, 0.6476], ["O", 0.8194, 0.4883, 0.6872], ["O", 0.1386, 0.4679, 0.8518], ["O", 0.9317, 0.5486, 0.7571], ["Si", 0.9838, 0.7151, 0.8997], ["Si", 0.4443, 0.14, 0.746], ["O", 0.7557, 0.8797, 0.7945], ["O", 0.3849, 0.3798, 0.4406], ["Si", 0.2293, 0.0309, 0.7955], ["O", 0.7177, 0.7166, 0.4715], ["O", 0.8863, 0.0929, 0.7376], ["O", 0.3157, 0.5045, 0.5934], ["Si", 0.3681, 0.4908, 0.5477], ["O", 0.9999, 0.3106, 0.7181], ["O", 0.9512, 0.8672, 0.7286], ["O", 0.7673, 0.3482, 0.7525], ["O", 0.2154, 0.2577, 0.9], ["O", 0.0303, 0.3265, 0.7941], ["O", 0.1364, 0.503, 0.6953], ["O", 0.1334, 0.9539, 0.7678], ["Ta", 0.6169, 0.8798, 0.755], ["Ta", 0.7874, 0.8981, 0.8529], ["O", 0.2784, 0.1939, 0.4754], ["O", 0.5415, 0.0289, 0.753], ["Ta", 0.1077, 0.5842, 0.5064], ["O", 0.247, 0.1117, 0.9622], ["O", 0.0431, 0.5293, 0.5548], ["O", 0.2803, 0.101, 0.6324], ["O", 0.4346, 0.977, 0.4688], ["Si", 0.3769, 0.2045, 0.6515], ["O", 0.1319, 0.8856, 0.6435], ["O", 0.8589, 0.0395, 0.8716], ["O", 0.7103, 0.7718, 0.8952], ["Si", 0.6573, 0.475, 0.8414], ["O", 0.7992, 0.7871, 0.616], ["O", 0.7218, 0.504, 0.5237], ["O", 0.2609, 0.3683, 0.97], ["O", 0.0764, 0.7349, 0.7922], ["Si", 0.8669, 0.9741, 0.7095], ["O", 0.5154, 0.8181, 0.7997], ["Ta", 0.8245, 0.216, 0.8679], ["O", 0.6355, 0.7883, 0.5457], ["Si", 0.0166, 0.8709, 0.5193], ["Si", 0.7554, 0.3571, 0.5263], ["O", 0.1932, 0.5217, 0.7774], ["Ta", 0.5323, 0.6286, 0.6927], ["Ta", 0.3675, 0.0847, 0.5087], ["O", 0.7285, 0.9285, 0.7098], ["O", 0.1295, 0.606, 0.9808], ["O", 0.1022, 0.4013, 0.6205], ["O", 0.1832, 0.6591, 0.6361], ["O", 0.5046, 0.1413, 0.5359], ["O", 0.6906, 0.1975, 0.9074], ["O", 0.71, 0.5601, 0.8032], ["O", 0.6256, 0.1375, 0.9961], ["O", 0.4421, 0.8261, 0.8806], ["O", 0.7434, 0.2945, 0.4801], ["Ta", 0.9519, 0.4079, 0.5958], ["O", 0.6444, 0.5523, 0.8839], ["O", 0.4886, 0.2196, 0.8638], ["Ta", 0.7551, 0.5233, 0.7469], ["O", 0.5828, 0.5055, 0.7284], ["O", 0.753, 0.3682, 0.8504], ["O", 0.5305, 0.7594, 0.9546], ["O", 0.8819, 0.2595, 0.6224], ["O", 0.3835, 0.5733, 0.6751], ["O", 0.8695, 0.384, 0.9815], ["Ta", 0.898, 0.2444, 0.7625], ["Ta", 0.1451, 0.2945, 0.8474], ["O", 0.3056, 0.3185, 0.8225], ["O", 0.2436, 0.7264, 0.4836], ["O", 0.9011, 0.0268, 0.6627], ["O", 0.4426, 0.1651, 0.6952], ["O", 0.9903, 0.7695, 0.9478], ["O", 0.4312, 0.3563, 0.5439], ["O", 0.8686, 0.8739, 0.4369], ["O", 0.6313, 0.9626, 0.8643], ["O", 0.777, 0.048, 0.5946], ["O", 0.982, 0.2678, 0.8759], ["O", 0.9667, 0.7073, 0.6657], ["O", 0.7375, 0.6821, 0.7171], ["O", 0.5177, 0.7848, 0.7165], ["O", 0.0139, 0.7327, 0.5031], ["Si", 0.4501, 0.3021, 0.8234], ["O", 0.8532, 0.5349, 0.6104], ["Ta", 0.7552, 0.8832, 0.5745], ["O", 0.3104, 0.098, 0.7594], ["Ta", 0.8095, 0.636, 0.6606], ["Ta", 0.6189, 0.6337, 0.5125], ["O", 0.1043, 0.8897, 0.5587], ["O", 0.8822, 0.6062, 0.9006], ["Si", 0.8894, 0.1131, 0.622], ["O", 0.1572, 0.128, 0.8235], ["O", 0.0519, 0.2421, 0.9615], ["O", 0.3152, 0.9372, 0.8213]]}, "structure_after_r2scan": {"lattice_angstrom": [[10.99, 0.0, 0.0], [0.0, 10.99, 0.0], [0.0, 0.0, 31.854]], "sites_fractional": [["Si", 0.9824, 0.9657, 0.4339], ["Si", 0.2932, 0.2685, 0.4299], ["Si", 0.0206, 0.5089, 0.424], ["Si", 0.2343, 0.7201, 0.434], ["Si", 0.5194, 0.0192, 0.4266], ["Si", 0.7191, 0.2256, 0.4349], ["Si", 0.4816, 0.485, 0.4262], ["Si", 0.7732, 0.7652, 0.4284], ["Ge", 0.1286, 0.3571, 0.3894], ["Si", 0.3841, 0.128, 0.3846], ["Ge", 0.1289, 0.8689, 0.3911], ["Si", 0.3756, 0.628, 0.3877], ["Ge", 0.6265, 0.3698, 0.3888], ["Si", 0.8787, 0.1259, 0.3962], ["Ge", 0.6233, 0.8671, 0.3887], ["Si", 0.878, 0.6242, 0.3867], ["Si", 0.9957, 0.2419, 0.3464], ["Ge", 0.2499, 0.9997, 0.3454], ["Si", 0.0022, 0.7501, 0.3444], ["Ge", 0.2493, 0.4983, 0.3449], ["Si", 0.5035, 0.2525, 0.3425], ["Ge", 0.7534, 0.0034, 0.3469], ["Si", 0.4979, 0.7484, 0.3442], ["Ge", 0.7506, 0.4995, 0.3446], ["Si", 0.1236, 0.1264, 0.3019], ["Si", 0.3764, 0.3736, 0.3019], ["Si", 0.1236, 0.6264, 0.3019], ["Si", 0.3764, 0.8736, 0.3019], ["Si", 0.6236, 0.1264, 0.3019], ["Si", 0.8764, 0.3736, 0.3019], ["Si", 0.6236, 0.6264, 0.3019], ["Si", 0.8764, 0.8736, 0.3019], ["Si", 0.9986, 0.0014, 0.2597], ["Si", 0.2514, 0.2486, 0.2597], ["Si", 0.9986, 0.5014, 0.2597], ["Si", 0.2514, 0.7486, 0.2597], ["Si", 0.4986, 0.0014, 0.2597], ["Si", 0.7514, 0.2486, 0.2597], ["Si", 0.4986, 0.5014, 0.2597], ["Si", 0.7514, 0.7486, 0.2597], ["Ge", 0.1236, 0.3736, 0.2166], ["Si", 0.3764, 0.1264, 0.2166], ["Ge", 0.1236, 0.8736, 0.2166], ["Si", 0.3764, 0.6264, 0.2166], ["Ge", 0.6236, 0.3736, 0.2166], ["Si", 0.8764, 0.1264, 0.2166], ["Ge", 0.6236, 0.8736, 0.2166], ["Si", 0.8764, 0.6264, 0.2166], ["Si", 0.9986, 0.2486, 0.1725], ["Ge", 0.2514, 0.0014, 0.1725], ["Si", 0.9986, 0.7486, 0.1725], ["Ge", 0.2514, 0.5014, 0.1725], ["Si", 0.4986, 0.2486, 0.1725], ["Ge", 0.7514, 0.0014, 0.1725], ["Si", 0.4986, 0.7486, 0.1725], ["Ge", 0.7514, 0.5014, 0.1725], ["Si", 0.1236, 0.1264, 0.1294], ["Si", 0.3764, 0.3736, 0.1294], ["Si", 0.1236, 0.6264, 0.1294], ["Si", 0.3764, 0.8736, 0.1294], ["Si", 0.6236, 0.1264, 0.1294], ["Si", 0.8764, 0.3736, 0.1294], ["Si", 0.6236, 0.6264, 0.1294], ["Si", 0.8764, 0.8736, 0.1294], ["Si", 0.9978, 0.001, 0.0848], ["Si", 0.2472, 0.2521, 0.0888], ["Si", 0.9908, 0.5099, 0.0903], ["Si", 0.2483, 0.7503, 0.0851], ["Si", 0.4973, 0.0055, 0.0894], ["Si", 0.7475, 0.2515, 0.0853], ["Si", 0.4964, 0.5064, 0.086], ["Si", 0.7505, 0.7502, 0.0867], ["Ge", 0.1022, 0.37, 0.0518], ["Si", 0.3855, 0.1434, 0.0476], ["Ge", 0.1207, 0.8747, 0.039], ["Si", 0.3729, 0.6254, 0.0404], ["Ge", 0.62, 0.3847, 0.0418], ["Si", 0.8738, 0.1263, 0.0412], ["Ge", 0.6106, 0.8684, 0.0475], ["Si", 0.8855, 0.6373, 0.0429], ["Si", 0.9666, 0.2829, 0.002], ["Ge", 0.2711, 0.0101, 0.0068], ["Si", 0.0359, 0.7154, 0.9948], ["Ge", 0.2252, 0.4899, 0.0074], ["Si", 0.5218, 0.2384, 0.9989], ["Ge", 0.7218, 0.0078, 0.0038], ["Si", 0.4643, 0.7836, 0.0003], ["Ge", 0.7693, 0.5001, 0.002], ["O", 0.3687, 0.8916, 0.9873], ["Si", 0.5217, 0.2581, 0.5667], ["O", 0.7091, 0.946, 0.9533], ["O", 0.5412, 0.5549, 0.4661], ["O", 0.4761, 0.5939, 0.5426], ["O", 0.4985, 0.0528, 0.925], ["O", 0.4883, 0.2397, 0.778], ["Si", 0.1165, 0.7501, 0.6659], ["Ta", 0.1646, 0.9978, 0.6018], ["O", 0.9308, 0.8145, 0.8686], ["Si", 0.547, 0.1878, 0.9109], ["Si", 0.1972, 0.245, 0.9514], ["O", 0.1576, 0.7669, 0.7146], ["O", 0.6622, 0.2941, 0.5601], ["O", 0.2662, 0.4996, 0.5108], ["Ta", 0.0786, 0.45, 0.746], ["Ta", 0.5691, 0.8967, 0.9179], ["O", 0.0438, 0.9685, 0.4818], ["O", 0.7144, 0.582, 0.9577], ["O", 0.5236, 0.4291, 0.8253], ["Ta", 0.1721, 0.6247, 0.8278], ["O", 0.6409, 0.6288, 0.6423], ["Si", 0.3987, 0.8264, 0.8349], ["O", 1.0, 0.4781, 0.4739], ["O", 0.2762, 0.0257, 0.5512], ["O", 0.6194, 0.1168, 0.4456], ["Si", 0.0759, 0.8252, 0.7525], ["O", 0.4848, 0.2208, 0.614], ["O", 0.1134, 0.6841, 0.8813], ["O", 0.3243, 0.6973, 0.8287], ["O", 0.4957, 0.2741, 0.9498], ["O", 0.8338, 0.1787, 0.8114], ["O", 0.8929, 0.3344, 0.5423], ["O", 0.8767, 0.8945, 0.5337], ["O", 0.1315, 0.6073, 0.434], ["O", 0.0242, 0.0891, 0.5993], ["Si", 0.7387, 0.6289, 0.9104], ["O", 0.3136, 0.331, 0.6575], ["Ta", 0.2476, 0.4916, 0.6466], ["O", 0.8372, 0.4834, 0.6837], ["O", 0.1419, 0.4691, 0.854], ["O", 0.9411, 0.5431, 0.7558], ["Si", 0.9834, 0.7156, 0.9011], ["Si", 0.439, 0.1371, 0.7458], ["O", 0.7529, 0.8784, 0.7958], ["O", 0.3853, 0.3794, 0.4419], ["Si", 0.2241, 0.0307, 0.7965], ["O", 0.7191, 0.7125, 0.4718], ["O", 0.8948, 0.0847, 0.739], ["O", 0.3132, 0.5017, 0.5916], ["Si", 0.3706, 0.4903, 0.5463], ["O", 0.0248, 0.3008, 0.7202], ["O", 0.9499, 0.8602, 0.7282], ["O", 0.7823, 0.3384, 0.7488], ["O", 0.2141, 0.2568, 0.9017], ["O", 0.036, 0.3283, 0.7959], ["O", 0.1527, 0.5041, 0.6973], ["O", 0.1267, 0.9517, 0.7701], ["Ta", 0.6137, 0.8778, 0.7566], ["Ta", 0.7877, 0.9, 0.8539], ["O", 0.2776, 0.1953, 0.4761], ["O", 0.5341, 0.0242, 0.7521], ["Ta", 0.1109, 0.5826, 0.5049], ["O", 0.248, 0.1111, 0.9638], ["O", 0.05, 0.5197, 0.5538], ["O", 0.2814, 0.1002, 0.6318], ["O", 0.4369, 0.9735, 0.4687], ["Si", 0.378, 0.2025, 0.6505], ["O", 0.1358, 0.8872, 0.6443], ["O", 0.8587, 0.0419, 0.8727], ["O", 0.7114, 0.7732, 0.8972], ["Si", 0.6585, 0.4742, 0.838], ["O", 0.8096, 0.7876, 0.6145], ["O", 0.7221, 0.4993, 0.525], ["O", 0.2612, 0.3667, 0.972], ["O", 0.0755, 0.7309, 0.7922], ["Si", 0.8668, 0.9697, 0.7098], ["O", 0.5122, 0.8229, 0.8024], ["Ta", 0.8269, 0.2182, 0.8686], ["O", 0.6388, 0.7852, 0.5463], ["Si", 0.0177, 0.8683, 0.5192], ["Si", 0.7565, 0.3526, 0.5261], ["O", 0.2006, 0.519, 0.7797], ["Ta", 0.545, 0.6204, 0.6906], ["Ta", 0.3654, 0.0809, 0.5076], ["O", 0.7275, 0.9263, 0.7121], ["O", 0.1278, 0.6041, 0.9834], ["O", 0.1005, 0.4062, 0.6233], ["O", 0.1966, 0.6617, 0.6376], ["O", 0.5005, 0.1387, 0.5357], ["O", 0.6945, 0.1997, 0.9093], ["O", 0.7154, 0.5502, 0.7983], ["O", 0.6263, 0.1373, 0.9988], ["O", 0.4392, 0.8307, 0.8831], ["O", 0.7427, 0.2931, 0.4798], ["Ta", 0.9562, 0.4058, 0.594], ["O", 0.6481, 0.5585, 0.879], ["O", 0.494, 0.2223, 0.8648], ["Ta", 0.7673, 0.5131, 0.7425], ["O", 0.5974, 0.4902, 0.7229], ["O", 0.7495, 0.3655, 0.8495], ["O", 0.5333, 0.7592, 0.9567], ["O", 0.8846, 0.2585, 0.6226], ["O", 0.3961, 0.5657, 0.673], ["O", 0.8698, 0.3811, 0.9836], ["Ta", 0.9118, 0.2373, 0.7622], ["Ta", 0.1463, 0.2954, 0.8488], ["O", 0.3072, 0.3154, 0.8244], ["O", 0.2443, 0.7284, 0.4842], ["O", 0.8969, 0.0263, 0.6633], ["O", 0.4385, 0.1636, 0.6953], ["O", 0.9901, 0.7673, 0.9496], ["O", 0.435, 0.3565, 0.544], ["O", 0.867, 0.8741, 0.4406], ["O", 0.6327, 0.9627, 0.8662], ["O", 0.7761, 0.0477, 0.5947], ["O", 0.9817, 0.273, 0.8782], ["O", 0.9763, 0.7033, 0.6638], ["O", 0.747, 0.6723, 0.7134], ["O", 0.5261, 0.77, 0.7198], ["O", 0.0138, 0.7284, 0.5048], ["Si", 0.4519, 0.3004, 0.8236], ["O", 0.8543, 0.5323, 0.6063], ["Ta", 0.7575, 0.8831, 0.5737], ["O", 0.305, 0.097, 0.7602], ["Ta", 0.8197, 0.6321, 0.6569], ["Ta", 0.6208, 0.63, 0.5128], ["O", 0.1025, 0.8852, 0.5597], ["O", 0.8833, 0.6059, 0.9008], ["Si", 0.8881, 0.112, 0.622], ["O", 0.1522, 0.1281, 0.8246], ["O", 0.0528, 0.2401, 0.9639], ["O", 0.3101, 0.9398, 0.8235]]}, "definitions": "The barrier for holes is the channel's valence edge less the insulator's, and that for electrons is the insulator's conduction edge less the channel's. By our own rule, the glass's valence edge passes over one filled level for every 20 anions, which in oxides usually puts it 0.2 to 0.7 eV under the highest, and with nitrogen can put it further. Its conduction edge passes over up to as many empty levels that are spread over fewer than ten atoms.", "run_times": ["r²SCAN and HSE06 on the channel's crystal in our DFT code (8 atoms): 120 s on 16 vCPUs (Intel Xeon).", "melt, quench and vibrations of the glass with PET-MAD, 6 runs (104 atoms): 1,718 to 2,191 s each on 4 vCPUs (AMD EPYC).", "r²SCAN relaxation of the glass in our DFT code, 6 runs (104 atoms): 182 to 539 s each on 16 vCPUs (AMD EPYC, Intel Xeon).", "levels of the glass in our DFT code, once with HSE06 and twice with dielectric-dependent PBE0, 6 runs (104 atoms): 229 to 577 s each on 16 vCPUs (AMD EPYC, Intel Xeon).", "melt and quench of the insulator on the channel with PET-MAD, 10 runs (221 atoms): 585 to 1,958 s each on 16 vCPUs (AMD EPYC, Intel Xeon).", "r²SCAN relaxation of the stack in our DFT code, 10 runs (221 atoms): 124 to 564 s each on 16 vCPUs (AMD EPYC, Intel Xeon)."]}